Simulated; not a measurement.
{"formula": "SrPb2CrCl8", "space_group": "P2/m", "property": "refractive index and optical absorption", "method": {"name": "r²SCAN+U+rVV10 by independent particles, moved to HSE06's gap, without excitons, local fields, phonons or spin–orbit coupling", "program": "dft", "known_error": "We have no test on magnets, and in our tests on 54 other crystals with direct gaps over 1.2 eV, it missed the refractive index measured below the gap by 3% on average."}, "notes": ["The onsets share the error of HSE06's gap. In our tests on 44 magnetic insulators of 3d metals, HSE06 missed the measured gap, mostly an edge of absorption, by 0.7 eV on average, and was usually too wide.", "The remaining notes are on the crystal's structure and ground state.", "In our tests on five chlorides and bromides, the gap in r²SCAN with a U was up to 1.5 eV too narrow.", "r²SCAN+U+rVV10 can choose the wrong magnetic order, or give one to a crystal that really has none."], "caution": "Some of these results are doubtful; see the notes after them.", "structure": {"cell": {"a": 6.285, "b": 8.32, "c": 6.689, "beta": 92.19}, "sites": [["Sr", "1a", 0, 0, 0], ["Pb", "2l", 0.5, 0.2657, 0.5], ["Cr", "1b", 0, 0.5, 0], ["Cl", "2m", 0.2534, 0, 0.6558], ["Cl", "2n", 0.2356, 0.5, 0.6637], ["Cl", "4o", 0.2305, 0.2871, 0.1356]], "relaxed_in": "r²SCAN+U+rVV10 (U = 1 eV on Cr)", "starting_structure": "a calculated one from the Alexandria database"}, "values": {"refractive_index_at_long_wavelengths": 1.84, "electronic_permittivity": 3.38, "refractive_index_at_589_nm": 1.88, "refractive_index_at_589_nm_by_polarisation": {"at 40° from c": 1.86, "at 38° from a": 1.89, "along b": 1.9}, "birefringence_at_long_wavelengths": 0.04, "birefringence_at_589_nm": 0.041, "abbe_number": 30, "onset_of_direct_absorption_at_1_per_μm_eV": 4.5, "onset_above_band_gap_eV": 1.44, "onset_of_direct_absorption_at_10_per_μm_eV": 4.69, "direct_absorption_at_589_nm_per_μm": 0, "efficiency_of_an_ideal_solar_cell_0.5_μm_thick_by_direct_absorption_percent": 0.0}, "ground_state": {"method": "r²SCAN+U+rVV10", "program": "dft", "energy_above_hull_meV_per_atom": 85, "magnetic_order": "antiferromagnetic"}, "notes_on_the_results": {"notes": ["Every transition is moved up by 1.58 eV, which makes the least direct gap 3.06 eV, as in HSE06. That is also its band gap.", "The transition across r²SCAN+U+rVV10's least direct gap is forbidden or nearly so: its Kane energy 2|p|²/m is under 0.01 eV. No transition at that point up to 3.0 eV higher has a mean Kane energy of 1 eV.", "Direct absorption that is under 1 per μm, but can still matter in a thick piece, begins at the least direct gap of 3.06 eV.", "Some polarisation reaches 1 per μm at 4.15 eV, but from 4.19 to 4.45 eV none does, and only at 4.61 eV do they all. The first polarisation lies at 20° from c and the last along b, 90° apart. In between, the strongest absorption falls back to 0.00 per μm, at 4.31 eV.", "Up to 10 eV, the mean ε₂, smoothed by 0.1 eV, has peaks of 1.4 at 4.8 eV and 6.5 at 7.7 eV.", "Sunlight (AM1.5G) offers 1.6 mA/cm² above the band gap of 3.06 eV, of which a film 500 nm thick on a mirror, with no reflection at its front, absorbs 0.0. With only the radiative loss of a perfect absorber with that gap, a film's efficiency would be 0.0%. That is as uncertain as the absorption near the edge.", "The shift exceeds the gap that it corrects, so the strength of the absorption near the edge is uncertain. Where that absorption is strong, the index is uncertain too, even at long wavelengths. In a magnet one shift for all transitions is crude, and those within an ion's own shell, which colour many such crystals, are missing. If p, d or f levels of Pb form a band edge, spin–orbit coupling mixes them, which can brighten a weak or forbidden transition, though not one that parity forbids, and can shrink the spread between polarisations.", "A weaker band lies below the main absorption, and the onset at 1 per μm may be either's."]}, "run_times": {"this_property": ["HSE06 single point with band energies (24 atoms, 12 k-points, bands at 6 k-points, spin-polarised): 28 s on 32 vCPUs (AMD EPYC).", "r²SCAN+U+rVV10 single point with independent-particle optics (24 atoms, 54 k-points, 251 bands, k·p interpolation between the k-points, spin-polarised): 2.5 min on 16 vCPUs (Intel Xeon).", "r²SCAN+U+rVV10 single point with independent-particle optics (24 atoms, 54 k-points, 1 k-point for the optics, 58 empty bands, spin-polarised): 80 s on 16 vCPUs (Intel Xeon).", "Together these used 77 vCPU-minutes."]}}